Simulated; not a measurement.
{"formula": "MgZn2Mn3O8", "space_group": "P1", "property": "refractive index and optical absorption", "method": {"name": "r²SCAN+U by independent particles, moved to HSE06's gap, without excitons, local fields, phonons or spin–orbit coupling", "program": "dft", "known_error": "We have no test on magnets, and in our tests on 54 other crystals with direct gaps over 1.2 eV, it missed the refractive index measured below the gap by 3% on average."}, "notes": ["The onsets share the error of HSE06's gap. In our tests on 44 magnetic insulators of 3d metals, HSE06 missed the measured gap, mostly an edge of absorption, by 0.7 eV on average, and was usually too wide.", "The remaining notes are on the crystal's structure and ground state.", "In our tests on oxides, the gap in r²SCAN with a U missed measured ones by 0.5 eV on average, and was about as often too wide as too narrow.", "r²SCAN+U can choose the wrong magnetic order, or give one to a crystal that really has none."], "caution": "Some of these results are doubtful; see the notes after them.", "structure": {"cell": {"a": 5.072, "b": 5.503, "c": 5.897, "alpha": 63.13, "beta": 86.19, "gamma": 82.53}, "sites": [["Mg", "1a", 0, 0, 0], ["Zn", "1a", 0.4717, 0.2199, 0.6491], ["Zn", "1a", 0.5259, 0.7994, 0.3534], ["Mn", "1a", -0.0033, 0.7381, 0.718], ["Mn", "1a", 0.0041, 0.2722, 0.2707], ["Mn", "1a", 0.503, 0.5066, 0.0112], ["O", "1a", 0.133, 0.1105, 0.6086], ["O", "1a", 0.1679, 0.6066, 0.1221], ["O", "1a", 0.3014, 0.1216, 0.1416], ["O", "1a", 0.3533, 0.5757, 0.682], ["O", "1a", 0.6642, 0.4407, 0.3306], ["O", "1a", 0.7008, 0.8926, 0.8517], ["O", "1a", 0.8544, 0.3875, 0.9319], ["O", "1a", 0.861, 0.9374, 0.3553]], "relaxed_in": "r²SCAN+U (U = 1.7 eV on Mn)", "starting_structure": "a calculated one from the Materials Project"}, "values": {"refractive_index_at_long_wavelengths": 2.2, "electronic_permittivity": 4.83, "refractive_index_at_589_nm": 2.32, "refractive_index_at_589_nm_by_polarisation": {"at 35° from b": 2.21, "at 58° from c": 2.33, "at 25° from a": 2.39}, "birefringence_at_long_wavelengths": 0.162, "birefringence_at_589_nm": 0.18, "abbe_number": null, "onset_of_direct_absorption_at_1_per_μm_eV": 2.58, "onset_above_band_gap_eV": 0.18, "onset_of_direct_absorption_at_10_per_μm_eV": 3.97, "direct_absorption_at_589_nm_per_μm": 0, "efficiency_of_an_ideal_solar_cell_0.5_μm_thick_by_direct_absorption_percent": 9.4}, "ground_state": {"method": "r²SCAN+U", "program": "dft", "energy_above_hull_meV_per_atom": 98, "magnetic_order": "antiferromagnetic"}, "notes_on_the_results": {"notes": ["Every transition is moved up by 1.36 eV, which makes the least direct gap 2.56 eV, as in HSE06. The band gap in HSE06 is 2.40 eV, and without phonons nothing is absorbed between the two.", "The transition across r²SCAN+U's least direct gap is weak: its Kane energy 2|p|²/m is 0.03 eV, as a mean over polarisations. No transition at that point up to 3.0 eV higher has a mean Kane energy of 1 eV.", "Some polarisation reaches 1 per μm at 2.56 eV, and at 2.95 eV all of them do, a spread of 0.39 eV. The first polarisation lies at 50° from c and the last at 24° from a, 88° apart.", "Up to 10 eV, the mean ε₂, smoothed by 0.1 eV, has peaks of 1.1 at 3.1 eV, 5.4 at 5.1 eV and 4.6 at 7.2 eV.", "The mean index rises by 0.1623 from 656 to 486 nm, for an Abbe number of 8.1, which doesn't count, since the crystal absorbs at or near those wavelengths.", "Sunlight (AM1.5G) offers 7.5 mA/cm² above the band gap of 2.40 eV, of which a film 500 nm thick on a mirror, with no reflection at its front, absorbs 4.9 by direct transitions. With only the radiative loss of a perfect absorber with that gap, a film's efficiency would be 9.4%. That is as uncertain as the absorption near the edge.", "The shift exceeds the gap that it corrects, so the strength of the absorption near the edge is uncertain. Where that absorption is strong, the index is uncertain too, even at long wavelengths. In a magnet one shift for all transitions is crude, and those within an ion's own shell, which colour many such crystals, are missing.", "The remaining notes are on the crystal's structure and ground state.", "Learned potentials relaxed some other structures of this formula and put them higher, and DFT didn't calculate them, so one may still be lower."]}, "run_times": {"this_property": ["HSE06 single point with band energies (28 atoms, 24 k-points, bands at 7 k-points, spin-polarised): 95 s on 16 vCPUs (AMD EPYC).", "r²SCAN+U single point with independent-particle optics (28 atoms, 168 k-points, 227 bands, k·p interpolation between the k-points, spin-polarised): 4.5 min on 16 vCPUs (AMD EPYC).", "r²SCAN+U single point with independent-particle optics (28 atoms, 168 k-points, 1 k-point for the optics, 65 empty bands, spin-polarised): 3.9 min on 16 vCPUs (AMD EPYC).", "Together these used 2.6 vCPU-hours."]}}